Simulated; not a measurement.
{"formula": "FrHF3", "space_group": "P2_1/c", "property": "electric field gradients and quadrupole couplings", "method": {"name": "r²SCAN", "program": "dft", "known_error": "In our tests on 74 crystals, 83 quadrupole couplings of various elements lay typically 10% from the measured ones, and within 25% four times in five, though small ones can be far off."}, "notes": ["The gradients are for atoms at rest. Vzz is the tensor's principal value of largest size. A coupling is the size of eQVzz/h, for the isotope's tabulated quadrupole moment Q (Stone, IAEA, INDC(NDS)-0833, 2021). A site's number counts its element's sites in the structure's order.", "We haven't compared a gradient at Fr with measurement, so the known error doesn't cover it.", "Our tests had no ²H.", "The values leave out spin–orbit coupling.", "The remaining notes are on the crystal's structure and ground state.", "Nearly all the compounds of Fr from which the hull is built are copies of like elements' compounds, so a missing competing phase is likelier than usual.", "The gap of a halide in r²SCAN is typically 25 to 35% too narrow, by our tests.", "With spin–orbit coupling a gap in r²SCAN is usually too narrow, so it needn't be nearer the real one than the gap without."], "caution": "Some of these results are doubtful; see the notes after them.", "values": {"sites": {"Fr": {"Vzz_1e21_V_per_m2": -3.95, "asymmetry": 0.83}, "H": {"Vzz_1e21_V_per_m2": 1.06, "asymmetry": 0.06, "Vzz_axis": "towards a neighbouring F", "isotope": "2H", "quadrupole_coupling_size_MHz": 0.073, "highest_NQR_line_MHz": 0.056}, "F1": {"Vzz_1e21_V_per_m2": 13.2, "asymmetry": 0.03}, "F2": {"Vzz_1e21_V_per_m2": -6.58, "asymmetry": 0.57}, "F3": {"Vzz_1e21_V_per_m2": 54.5, "asymmetry": 0.01}}}, "structure": {"cell": {"a": 5.462, "b": 7.426, "c": 10.682, "beta": 110.84}, "sites": [["Fr", "4e", 0.2226, 0.2267, 0.1438], ["H", "4e", 0.201, 0.7221, 0.1446], ["F", "4e", 0.1066, 0.6295, 0.1882], ["F", "4e", 0.3106, 0.6716, 0.5939], ["F", "4e", 0.4511, 0.5845, 0.0231]], "relaxed_in": "r²SCAN", "starting_structure": "a guess, made by putting other elements into another crystal's structure, with its cell estimated from like compounds, by learned potentials and a fit to DFT's volumes"}, "ground_state": {"method": "r²SCAN", "program": "dft", "energy_above_hull_meV_per_atom": 15, "magnetic_order": "none"}, "notes_on_the_results": {"notes": ["Among the atoms of H, Vzz lies along 2 different directions.", "Where the asymmetry is near 1, Vzz's sign and axis say little."]}, "run_times": {"this_property": ["r²SCAN single point with electric field gradients (20 atoms, 96 k-points): 16 s on 16 vCPUs (Intel Xeon)."]}}